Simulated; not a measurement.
{"material": "amorphous Nb₂O₅", "defect": "interstitial Ag", "method": "These results are calculated by density functional theory, in the hybrid HSE06 unless a key names another functional. The film is modelled by 6 periodic cells, with no surface, which were chosen from 8 for a low energy and a wide gap. First the learned potential PET-MAD-S 1.6 quenched them from the melt at about 60 K/ps, with springs to keep hot anions from pairing. r²SCAN then aged each by keeping whichever of over 100 local disturbances lowered it, and r²SCAN+rVV10 relaxed it to zero stress. Plain r²SCAN then relaxed its atoms once more. Each site is a random hollow of a cell. The film only relaxes about the defect, and isn't melted or annealed with it, so an impurity that was there during growth may be bonded otherwise. The search can move the defect by a bond or more, and to another place at each charge. Our plane-wave PAW DFT code relaxed each charge at fixed volume and spin, first in r²SCAN (500 eV) from distorted starts and from the neighbouring charges' structures, and then in HSE06 (450 eV) from the best of those, at Γ. Spin–orbit coupling and zero-point motion are left out. Charged cells have Kumagai and Oba's correction, and vertical levels that of Gake et al., both in our own code, with the film's dielectric constants from perturbation theory in r²SCAN, at Γ in one to three of its cells.", "known_error": "In our tests, mostly on vacancies, H and main-group guests in oxides and nitrides, a site's thermodynamic level in HSE06 moved by 0.05 eV in VASP at the same structures (root mean square), by 0.2 in a cell four times as large, and by 0.2 with 60% more starts, which moved a mean of six sites by 0.1. Most hardly moved, and a few by 1 eV or more. Those starts moved HSE06's vertical levels by 0.4 eV, and formation energies in both HSE06 and r²SCAN by 0.2, apart from two sites in Si₃N₄. Where we compared them, HSE06's gaps of such cells lay from about 1.5 eV under measured ones (SiO₂ and AlN) to about 1 over (Nb₂O₅), so whether a level near an edge is in a real film's gap isn't settled.", "check_against_measurements": "In HSE06, eleven vertical levels in amorphous oxides were 0.9 eV from measured absorption, photoemission and detrapping energies (root mean square), which misses our bar of 0.6, though an absorption also has the attraction that these leave out. The error in a change was 1.2 eV, against 2.1 for predicting none. HSE06's thermodynamic levels in two silicate glasses failed against redox potentials in melts: under 80% of pairs were in order, and changes were worse than predicting none. A melt compensates each charge and these cells don't, and the errors follow the defect's charge, by about 1 eV for each unit.", "warnings": ["Some of these results are doubtful; see the notes after them."], "definitions": "A level is the Fermi level at which two relaxed charges are equal in energy, whatever barrier lies between them. A vertical level keeps the atoms of its first charge, and has no attraction between electron and hole. Each method's edges are its own highest filled and lowest empty levels of the same cell with nothing added. They can be tail states, and they and the film's own traps can lie on the miscoordinated atoms that a fast quench leaves. U is the level at which a charge gains an electron less that at which it loses one. It is given only at sites where every carrier is on or beside the defect, and the spin on the Ag changes in both steps with no bond between anions made or broken, so its mean needn't be the difference of the mean levels. A carrier counts as spread if under about half of it lies in a sphere of 15 atoms' volume. So small a cell can't hold a shallow, hydrogen-like state. A state with no unpaired electron is spin-restricted. Each method has its own state of each charge, which is the lowest that it found, except that one with a spread carrier has to be 0.7 eV lower to count, and one with a carrier trapped elsewhere 0.5 eV. Charges that weren't tried can be lower, as the film itself can trap further carriers. A bond is any contact within 0.45 Å of the covalent radii's sum that no third atom bridges at over 80°. Formation energies have the Fermi level at the method's own valence edge, and exchange atoms with fcc Ag. They leave out what the glass itself gained, where undoing the defect shows a gain. If the Ag held all the change, its formal valence would be the charge. An atom's spin or share is that in its Voronoi cell.", "charges_tried": ["+3", "+2", "+1", "0", "−1"], "site": "2 of 6", "place_angstrom": [4.23, 4.63, 10.7], "the_host_cells_atoms_by_number_of_bonds_in_r2scan": {"Nb": {"4": 1, "5": 5, "6": 20, "7": 4}, "O": {"2": 50, "3": 23, "4": 2}}, "structure_before_relaxing_made_from_the_r2scan_host": {"lattice_angstrom": [[11.391, -0.51, 0.042], [-0.488, 11.584, 0.526], [0.043, 0.534, 10.915]], "positions_angstrom": {"Nb1": [5.26, 10.96, 2.83], "Nb2": [8.76, 9.0, 11.28], "Nb3": [1.95, 8.01, 8.81], "Nb4": [6.69, 5.4, 1.23], "Nb5": [4.83, 7.76, 6.17], "Nb6": [0.37, 0.76, 4.22], "Nb7": [-0.12, 10.13, 8.88], "Nb8": [10.24, 8.6, 3.94], "Nb9": [6.65, 6.08, 8.39], "Nb10": [3.52, 9.68, 0.13], "Nb11": [10.43, 5.07, 1.25], "Nb12": [1.67, 3.04, 1.54], "Nb13": [6.79, 10.19, 5.58], "Nb14": [8.67, 8.37, 7.57], "Nb15": [6.38, 10.34, 8.86], "Nb16": [2.92, 10.44, 4.98], "Nb17": [6.58, 2.56, 7.84], "Nb18": [9.64, 4.57, 8.52], "Nb19": [7.45, 6.84, 4.54], "Nb20": [3.63, 2.32, 9.85], "Nb21": [2.87, 5.06, 4.37], "Nb22": [8.82, 2.01, 4.93], "Nb23": [0.56, 8.46, 0.79], "Nb24": [5.5, 2.83, 3.35], "Nb25": [8.36, 11.47, 2.32], "Nb26": [11.1, 1.34, 9.71], "Nb27": [10.67, 5.27, 5.07], "Nb28": [3.59, 5.12, 7.64], "Nb29": [3.33, 1.75, 6.16], "Nb30": [3.07, 6.44, 1.17], "O31": [2.12, 3.67, 3.23], "O32": [10.57, 5.36, 3.07], "O33": [6.5, 6.59, 6.31], "O34": [5.41, 2.52, 9.53], "O35": [3.23, 4.17, 9.18], "O36": [8.13, 2.49, 6.68], "O37": [4.93, 9.71, 1.4], "O38": [3.04, 1.72, 8.12], "O39": [1.25, 2.47, 10.36], "O40": [4.11, 1.92, 4.41], "O41": [6.8, 0.62, 8.24], "O42": [-0.38, 12.03, 8.93], "O43": [7.72, 4.2, 8.6], "O44": [3.11, 11.46, 6.59], "O45": [9.39, 8.85, 9.34], "O46": [6.4, 5.88, 10.19], "O47": [10.06, 7.05, 0.84], "O48": [3.05, 3.86, 6.32], "O49": [1.02, 10.76, 4.89], "O50": [2.6, 4.69, 0.88], "O51": [3.16, 7.76, 10.23], "O52": [10.87, 7.31, 5.12], "O53": [7.07, 10.4, 3.59], "O54": [5.46, 1.19, 2.3], "O55": [9.95, 3.49, 4.77], "O56": [3.2, 8.7, 5.53], "O57": [7.1, 2.83, 4.18], "O58": [0.13, 9.07, 2.55], "O59": [0.27, 8.11, 9.55], "O60": [9.91, 10.48, 4.14], "O61": [1.52, 9.55, 7.83], "O62": [5.31, 2.24, 6.65], "O63": [1.63, 9.46, -0.65], "O64": [8.53, 4.79, 1.21], "O65": [10.33, 0.9, 5.34], "O66": [8.23, 8.64, 5.63], "O67": [2.51, 8.48, 1.42], "O68": [8.92, 9.64, 1.8], "O69": [7.43, 10.2, 10.33], "O70": [8.78, 7.67, 3.35], "O71": [0.76, 1.55, 2.6], "O72": [7.28, 0.09, 0.97], "O73": [0.87, 6.56, 0.96], "O74": [1.09, 5.4, 5.1], "O75": [6.99, 8.11, 8.61], "O76": [4.61, 4.4, 3.96], "O77": [5.0, 10.75, 4.81], "O78": [10.25, 2.72, 8.81], "O79": [8.63, 6.44, 7.97], "O80": [8.7, 5.75, 5.27], "O81": [7.81, 10.2, 7.48], "O82": [2.1, 6.42, 7.87], "O83": [5.89, 3.76, 1.67], "O84": [7.66, 0.34, 5.22], "O85": [1.57, 1.62, 5.44], "O86": [11.38, 3.4, 1.16], "O87": [4.6, 9.93, 9.5], "O88": [5.85, 8.23, 4.63], "O89": [6.75, 5.88, 3.15], "O90": [10.29, 5.29, 10.01], "O91": [3.28, 10.69, 3.16], "O92": [3.26, 12.01, 11.03], "O93": [10.66, 4.99, 7.04], "O94": [3.22, 2.21, 0.83], "O95": [5.49, 4.56, 7.73], "O96": [4.72, 6.9, 8.0], "O97": [9.01, 1.27, 3.03], "O98": [2.77, 6.39, 3.11], "O99": [7.49, 7.8, 11.74], "O100": [4.89, 6.36, 1.27], "O101": [3.78, 6.2, 5.74], "O102": [10.0, 0.47, 0.26], "O103": [10.79, 9.83, 10.94], "O104": [10.41, 9.2, 7.25], "O105": [5.49, 9.49, 6.96], "Ag106": [4.23, 4.63, 10.7]}}, "gap_in_hse06_ev": 4.24, "gap_in_r2scan_ev": 3.14, "levels": [{"charges": "+3/+2", "above_valence_edge_in_hse06_ev": 1.45, "below_conduction_edge_in_hse06_ev": 2.8, "above_valence_edge_in_r2scan_ev": 0.39}, {"charges": "+2/+1", "above_valence_edge_in_hse06_ev": 1.49, "below_conduction_edge_in_hse06_ev": 2.75, "above_valence_edge_in_r2scan_ev": 0.87}, {"charges": "+1/0", "above_valence_edge_in_hse06_ev": 4.03, "below_conduction_edge_in_hse06_ev": 0.21, "above_valence_edge_in_r2scan_ev": 3.22, "notes_on_hse06": ["Here a carrier lies mainly on the film's atoms beyond the defect's first neighbours at charge 0, in a trap that the film has anyway or that the defect made."]}, {"charges": "0/−1", "above_valence_edge_in_hse06_ev": 4.05, "below_conduction_edge_in_hse06_ev": 0.19, "notes_on_hse06": ["Here a carrier lies mainly on the film's atoms beyond the defect's first neighbours at charge 0 and −1, in a trap that the film has anyway or that the defect made."]}], "vertical_levels": [{"from_charge": "+2", "to_charge": "+3", "above_valence_edge_in_hse06_ev": -0.1, "below_conduction_edge_in_hse06_ev": 4.34, "notes_on_hse06": ["Here it lies within the valence band."]}, {"from_charge": "+2", "to_charge": "+1", "above_valence_edge_in_hse06_ev": 2.66, "below_conduction_edge_in_hse06_ev": 1.58}, {"from_charge": "+1", "to_charge": "+2", "above_valence_edge_in_hse06_ev": -0.03, "below_conduction_edge_in_hse06_ev": 4.28, "notes_on_hse06": ["Here it lies within the valence band."]}], "gained_by_the_glass_itself_in_hse06_ev": 0.3, "gained_by_the_glass_itself_in_r2scan_ev": 0.36, "states_in_hse06": [{"charge": "+3", "unpaired_electrons": 0, "carriers": "on or beside the defect", "lowest_of_the_charges_tried_at_fermi_levels": "below 1.45 eV", "formation_energy_in_r2scan_ev": -3.16, "correction_included_in_hse06_ev": 1.12, "bonds_of_the_added_Ag": "O at 2.27, O at 2.32, O at 2.36, O at 2.50 Å", "new_bonds_between_anions": ["O34–O43 at 1.39 Å"], "other_minima": [{"uncorrected_energy_over_this_in_hse06_ev": 0.5, "unpaired_electrons": 0}, {"uncorrected_energy_over_this_in_hse06_ev": 0.55, "unpaired_electrons": 2}], "unpaired_electrons_tried_in_either_method": [0, 2], "starts": {"HSE06": 3, "r²SCAN": 31}, "largest_force_ev_per_angstrom": 0.045, "relaxed_positions_of_atoms_that_moved_over_0.15_angstrom": {"Nb1": [5.26, 11.13, 2.95], "Nb4": [6.54, 5.68, 1.08], "Nb15": [6.31, 9.98, 8.89], "Nb17": [6.39, 2.12, 7.77], "Nb18": [9.91, 4.78, 8.46], "Nb19": [7.4, 6.71, 4.47], "Nb20": [3.44, 2.31, 9.95], "Nb24": [5.87, 3.16, 3.18], "Nb29": [3.1, 1.85, 6.45], "Nb30": [2.93, 6.37, 1.17], "O34": [7.49, 3.26, 9.05], "O35": [3.14, 4.08, 9.09], "O36": [7.94, 2.35, 6.66], "O37": [4.89, 9.97, 1.5], "O38": [2.64, 1.59, 8.16], "O40": [5.04, 2.2, 6.53], "O41": [6.59, 0.32, 8.05], "O42": [-0.48, 12.05, 9.04], "O43": [7.93, 4.39, 8.38], "O44": [3.14, 11.72, 6.3], "O54": [5.43, 1.4, 2.83], "O55": [10.06, 3.46, 5.06], "O57": [7.47, 2.99, 4.06], "O61": [1.56, 9.67, 7.93], "O62": [5.17, 2.27, 9.41], "O72": [7.21, 0.4, 1.2], "O76": [4.48, 3.84, 4.15], "O78": [10.37, 2.89, 8.76], "O83": [5.99, 3.8, 1.44], "O85": [1.63, 1.7, 5.28], "O87": [4.57, 9.85, 9.64], "O89": [6.65, 5.63, 3.17], "O90": [10.48, 5.38, 10.03], "O91": [3.26, 10.93, 3.25], "O92": [3.07, 12.0, 11.06], "O93": [10.87, 5.25, 7.03], "O97": [9.19, 1.25, 3.05], "O98": [3.04, 6.2, 3.1], "O100": [4.89, 6.46, 1.15], "O101": [3.87, 6.06, 5.71], "O102": [9.83, 0.56, 0.18], "Ag106": [7.71, 3.06, 11.31]}}, {"charge": "+2", "unpaired_electrons": 1, "carriers": "on or beside the defect", "lowest_of_the_charges_tried_at_fermi_levels": "above 1.45 eV and below 1.49 eV", "formation_energy_in_r2scan_ev": -2.77, "correction_included_in_hse06_ev": 0.71, "bonds_of_the_added_Ag": "O at 1.99, O at 2.08, O at 2.28, O at 2.33 Å", "atoms_with_most_spin": [{"atom": "Ag106", "spin": 0.53}, {"atom": "O34", "spin": 0.22, "from_the_added_atom_angstrom": 2.0, "bonds": "Nb at 1.83, Ag at 1.99 Å"}], "other_minima": [{"uncorrected_energy_over_this_in_hse06_ev": 2.41, "unpaired_electrons": 1, "carriers": "some trapped elsewhere in the film"}], "unpaired_electrons_tried_in_either_method": [1], "starts": {"HSE06": 2, "r²SCAN": 20}, "largest_force_ev_per_angstrom": 0.031, "relaxed_positions_of_atoms_that_moved_over_0.15_angstrom": {"Nb1": [5.39, 11.14, 2.91], "Nb3": [2.17, 8.0, 8.75], "Nb4": [6.63, 5.54, 1.01], "Nb5": [4.57, 7.77, 5.9], "Nb6": [0.55, 0.85, 4.21], "Nb7": [0.04, 10.15, 9.04], "Nb8": [9.85, 8.58, 3.75], "Nb9": [6.74, 6.01, 8.22], "Nb10": [3.45, 9.8, 0.32], "Nb11": [10.32, 5.08, 1.08], "Nb12": [1.55, 3.01, 1.43], "Nb14": [9.08, 8.52, 7.34], "Nb15": [6.18, 9.69, 8.9], "Nb16": [2.93, 10.58, 4.84], "Nb17": [6.77, 1.83, 7.95], "Nb18": [9.75, 4.65, 8.41], "Nb19": [7.24, 6.54, 4.48], "Nb21": [2.7, 4.82, 4.43], "Nb22": [8.98, 1.93, 5.06], "Nb24": [5.86, 3.15, 3.36], "Nb25": [8.53, 11.45, 2.5], "Nb27": [10.57, 5.32, 4.88], "Nb28": [3.21, 5.3, 7.67], "Nb29": [3.46, 1.99, 6.41], "O31": [1.93, 3.71, 3.13], "O34": [7.78, 1.91, 9.48], "O35": [2.98, 4.09, 9.06], "O36": [8.24, 2.12, 6.8], "O37": [4.93, 9.93, 1.56], "O38": [2.92, 1.6, 8.08], "O40": [5.23, 2.39, 6.78], "O41": [6.45, 0.05, 7.87], "O42": [-0.41, 12.06, 9.11], "O43": [7.86, 4.44, 8.13], "O44": [3.29, 11.87, 6.15], "O45": [9.46, 8.98, 9.24], "O46": [6.71, 5.55, 10.2], "O48": [2.75, 3.9, 6.4], "O51": [3.02, 7.72, 10.35], "O52": [10.58, 7.36, 4.96], "O54": [5.52, 1.4, 2.85], "O55": [10.04, 3.41, 4.95], "O56": [3.12, 8.72, 5.22], "O57": [7.36, 2.85, 4.33], "O58": [-0.05, 9.0, 2.57], "O59": [0.43, 8.32, 9.69], "O60": [9.87, 10.49, 3.89], "O61": [1.73, 9.69, 8.07], "O62": [5.3, 2.58, 9.42], "O63": [1.59, 9.74, -0.34], "O65": [10.48, 0.76, 5.36], "O66": [8.37, 8.76, 5.48], "O68": [8.82, 9.51, 1.8], "O69": [7.32, 10.0, 10.29], "O70": [8.4, 7.46, 3.3], "O72": [7.32, 0.38, 1.25], "O73": [0.9, 6.6, 1.15], "O74": [1.07, 5.53, 5.01], "O75": [6.48, 7.82, 8.86], "O76": [4.32, 3.55, 4.33], "O77": [5.05, 10.56, 4.73], "O78": [10.41, 2.87, 8.82], "O79": [8.76, 6.77, 7.88], "O80": [8.6, 5.6, 5.22], "O81": [7.71, 9.85, 7.53], "O82": [1.64, 6.28, 8.14], "O83": [6.1, 3.62, 1.52], "O84": [7.78, 0.16, 5.22], "O85": [1.79, 1.8, 5.14], "O87": [4.46, 9.81, 9.73], "O88": [5.84, 8.06, 4.53], "O89": [6.44, 5.35, 3.32], "O91": [3.27, 11.07, 3.14], "O93": [10.66, 5.12, 6.96], "O94": [3.27, 2.36, 0.75], "O95": [5.07, 5.23, 8.1], "O96": [3.77, 7.44, 7.74], "O97": [9.19, 1.27, 3.1], "O98": [3.11, 6.12, 3.18], "O99": [7.56, 7.7, 11.66], "O100": [4.91, 6.28, 1.13], "O101": [3.8, 6.01, 5.74], "O104": [10.76, 9.24, 7.24], "O105": [5.43, 9.28, 6.87], "Ag106": [6.97, 2.85, 11.03]}}, {"charge": "+1", "unpaired_electrons": 0, "carriers": "on or beside the defect", "lowest_of_the_charges_tried_at_fermi_levels": "above 1.49 eV and below 4.03 eV", "formation_energy_in_r2scan_ev": -1.89, "correction_included_in_hse06_ev": 0.27, "bonds_of_the_added_Ag": "O at 2.39, O at 2.42, O at 2.42, O at 2.52 Å", "unpaired_electrons_tried_in_either_method": [0, 2], "starts": {"HSE06": 2, "r²SCAN": 17}, "largest_force_ev_per_angstrom": 0.021, "relaxed_positions_of_atoms_that_moved_over_0.15_angstrom": {"Nb1": [5.41, 11.06, 2.86], "Nb3": [2.19, 8.02, 8.8], "Nb4": [6.53, 5.51, 1.02], "Nb5": [4.56, 7.75, 5.93], "Nb6": [0.62, 0.92, 4.23], "Nb7": [0.03, 10.19, 9.09], "Nb8": [9.82, 8.58, 3.75], "Nb9": [6.8, 5.99, 8.24], "Nb10": [3.47, 9.71, 0.28], "Nb11": [10.26, 5.07, 1.15], "Nb12": [1.52, 2.95, 1.3], "Nb14": [9.11, 8.53, 7.35], "Nb15": [6.23, 9.69, 8.89], "Nb16": [2.97, 10.6, 4.82], "Nb17": [7.11, 1.85, 8.18], "Nb18": [9.85, 4.77, 8.38], "Nb19": [7.21, 6.53, 4.51], "Nb20": [3.86, 2.32, 9.74], "Nb21": [2.67, 4.7, 4.43], "Nb22": [9.0, 1.94, 5.01], "Nb24": [5.84, 3.09, 3.33], "Nb25": [8.55, 11.39, 2.51], "Nb26": [10.7, 1.45, 9.66], "Nb27": [10.53, 5.35, 4.92], "Nb28": [3.26, 5.29, 7.7], "Nb29": [3.77, 2.09, 6.31], "Nb30": [2.93, 6.35, 1.32], "O31": [2.1, 3.64, 3.03], "O34": [8.5, 1.7, 9.37], "O35": [3.18, 4.05, 9.07], "O36": [8.27, 2.18, 6.73], "O37": [4.91, 9.8, 1.56], "O38": [3.18, 1.65, 8.05], "O39": [0.76, 2.55, 10.48], "O40": [5.46, 2.37, 6.81], "O41": [6.64, 0.12, 8.02], "O42": [-0.51, 12.08, 9.15], "O43": [7.94, 4.41, 8.23], "O44": [3.39, 11.96, 6.07], "O46": [6.63, 5.6, 10.19], "O48": [2.8, 3.9, 6.44], "O51": [3.04, 7.9, 10.41], "O52": [10.57, 7.37, 4.98], "O54": [5.56, 1.34, 2.82], "O55": [10.06, 3.43, 4.91], "O56": [3.12, 8.75, 5.28], "O57": [7.39, 2.87, 4.22], "O58": [-0.05, 8.99, 2.6], "O59": [0.45, 8.34, 9.73], "O60": [9.87, 10.47, 3.91], "O61": [1.74, 9.71, 8.12], "O62": [5.67, 2.54, 9.49], "O63": [1.58, 9.81, -0.27], "O64": [8.51, 4.61, 1.27], "O65": [10.51, 0.8, 5.33], "O66": [8.37, 8.75, 5.5], "O67": [2.51, 8.51, 1.61], "O68": [8.84, 9.42, 1.86], "O69": [7.34, 9.97, 10.34], "O70": [8.36, 7.43, 3.34], "O72": [7.31, 0.23, 1.22], "O73": [0.93, 6.6, 1.16], "O74": [1.06, 5.4, 4.9], "O75": [6.56, 7.83, 8.84], "O76": [4.33, 3.36, 4.49], "O77": [5.06, 10.54, 4.71], "O78": [10.53, 3.03, 8.59], "O79": [8.79, 6.75, 7.86], "O80": [8.59, 5.57, 5.25], "O81": [7.77, 9.89, 7.54], "O82": [1.7, 6.25, 8.27], "O83": [5.95, 3.68, 1.55], "O84": [7.78, 0.17, 5.22], "O85": [1.84, 1.88, 5.1], "O87": [4.51, 9.81, 9.65], "O88": [5.8, 8.02, 4.54], "O89": [6.38, 5.35, 3.38], "O91": [3.28, 11.05, 3.12], "O92": [3.53, 12.06, 10.95], "O93": [10.77, 5.3, 6.9], "O94": [3.1, 2.2, 0.52], "O95": [5.15, 5.21, 8.03], "O96": [3.79, 7.43, 7.78], "O97": [9.16, 1.26, 3.08], "O98": [3.16, 6.03, 3.17], "O99": [7.58, 7.65, 11.71], "O100": [4.88, 6.35, 1.1], "O101": [3.77, 6.02, 5.73], "O102": [9.94, 0.33, 0.43], "O103": [10.71, 9.78, 11.06], "O104": [10.78, 9.27, 7.27], "O105": [5.46, 9.31, 6.88], "Ag106": [7.68, 2.97, 11.26]}}, {"charge": "0", "unpaired_electrons": 1, "carriers": "some trapped elsewhere in the film", "lowest_of_the_charges_tried_at_fermi_levels": "above 4.03 eV and below 4.05 eV", "formation_energy_in_r2scan_ev": 1.33, "bonds_of_the_added_Ag": "O at 2.40, O at 2.43, O at 2.44, O at 2.52 Å", "atoms_with_most_spin": [{"atom": "Nb9", "spin": 0.5, "from_the_added_atom_angstrom": 4.3, "bonds": "O at 1.89, O at 1.96, O at 2.01, O at 2.04, O at 2.04, O at 2.13 Å"}, {"atom": "Nb15", "spin": 0.17, "from_the_added_atom_angstrom": 5.8, "bonds": "O at 1.85, O at 1.85, O at 1.95, O at 2.06, O at 2.08, O at 2.19 Å"}], "unpaired_electrons_tried_in_either_method": [1], "starts": {"HSE06": 3, "r²SCAN": 25}, "largest_force_ev_per_angstrom": 0.029, "relaxed_positions_of_atoms_that_moved_over_0.15_angstrom": {"Nb1": [5.42, 11.11, 2.85], "Nb3": [2.17, 8.0, 8.76], "Nb4": [6.54, 5.51, 0.99], "Nb5": [4.57, 7.75, 5.9], "Nb6": [0.61, 0.91, 4.22], "Nb7": [0.04, 10.2, 9.07], "Nb8": [9.82, 8.58, 3.73], "Nb9": [6.79, 6.03, 8.24], "Nb10": [3.48, 9.81, 0.29], "Nb11": [10.27, 5.09, 1.15], "Nb12": [1.5, 2.96, 1.3], "Nb14": [9.09, 8.54, 7.34], "Nb15": [6.21, 9.69, 8.89], "Nb16": [2.97, 10.62, 4.8], "Nb17": [7.11, 1.88, 8.21], "Nb18": [9.83, 4.75, 8.4], "Nb19": [7.19, 6.56, 4.5], "Nb20": [3.85, 2.41, 9.72], "Nb21": [2.64, 4.71, 4.41], "Nb22": [8.99, 1.94, 5.02], "Nb24": [5.83, 3.12, 3.34], "Nb25": [8.55, 11.4, 2.51], "Nb26": [10.7, 1.45, 9.65], "Nb27": [10.51, 5.35, 4.93], "Nb28": [3.27, 5.32, 7.66], "Nb29": [3.77, 2.1, 6.3], "Nb30": [2.94, 6.35, 1.29], "O31": [2.06, 3.63, 3.05], "O34": [8.53, 1.69, 9.37], "O36": [8.26, 2.19, 6.73], "O37": [4.93, 9.84, 1.56], "O38": [3.18, 1.69, 8.05], "O39": [0.76, 2.55, 10.49], "O40": [5.46, 2.37, 6.79], "O41": [6.6, 0.17, 8.07], "O42": [-0.5, 12.09, 9.13], "O43": [7.97, 4.37, 8.33], "O44": [3.38, 11.97, 6.06], "O45": [9.48, 8.95, 9.25], "O46": [6.57, 5.6, 10.18], "O48": [2.8, 3.91, 6.43], "O51": [3.0, 7.67, 10.33], "O52": [10.56, 7.39, 4.97], "O54": [5.53, 1.37, 2.81], "O55": [10.04, 3.44, 4.91], "O56": [3.13, 8.78, 5.24], "O57": [7.38, 2.87, 4.21], "O58": [-0.04, 8.99, 2.59], "O59": [0.45, 8.34, 9.71], "O60": [9.87, 10.47, 3.91], "O61": [1.72, 9.73, 8.11], "O62": [5.66, 2.6, 9.48], "O63": [1.6, 9.81, -0.29], "O64": [8.49, 4.65, 1.27], "O65": [10.5, 0.8, 5.34], "O66": [8.36, 8.76, 5.48], "O68": [8.84, 9.44, 1.85], "O69": [7.35, 10.0, 10.31], "O70": [8.36, 7.44, 3.31], "O72": [7.33, 0.28, 1.22], "O73": [0.9, 6.59, 1.16], "O74": [1.03, 5.41, 4.91], "O75": [6.48, 7.86, 8.87], "O76": [4.31, 3.37, 4.48], "O77": [5.06, 10.59, 4.7], "O78": [10.56, 3.03, 8.58], "O79": [8.75, 6.78, 7.87], "O80": [8.56, 5.59, 5.24], "O81": [7.75, 9.88, 7.53], "O82": [1.66, 6.29, 8.15], "O84": [7.78, 0.17, 5.22], "O85": [1.82, 1.87, 5.1], "O87": [4.43, 9.79, 9.7], "O88": [5.8, 8.08, 4.5], "O89": [6.35, 5.35, 3.41], "O91": [3.27, 11.04, 3.08], "O92": [3.55, 12.14, 10.94], "O93": [10.7, 5.31, 6.9], "O94": [3.09, 2.21, 0.53], "O95": [5.12, 5.2, 7.94], "O96": [3.8, 7.45, 7.74], "O97": [9.18, 1.26, 3.09], "O98": [3.11, 6.02, 3.16], "O99": [7.57, 7.67, 11.66], "O101": [3.73, 6.05, 5.69], "O102": [9.95, 0.34, 0.43], "O104": [10.76, 9.29, 7.25], "O105": [5.43, 9.36, 6.86], "Ag106": [7.69, 3.02, 11.23]}}, {"charge": "−1", "unpaired_electrons": 2, "carriers": "some trapped elsewhere in the film", "lowest_of_the_charges_tried_at_fermi_levels": "above 4.05 eV", "correction_included_in_hse06_ev": -0.2, "bonds_of_the_added_Ag": "O at 2.40, O at 2.42, O at 2.43, O at 2.51 Å", "atoms_with_most_spin": [{"atom": "Nb9", "spin": 0.54, "from_the_added_atom_angstrom": 4.4, "bonds": "O at 1.90, O at 1.97, O at 2.01, O at 2.03, O at 2.04, O at 2.12 Å"}, {"atom": "Nb27", "spin": 0.46, "from_the_added_atom_angstrom": 6.2, "bonds": "O at 1.91, O at 1.97, O at 1.98, O at 1.99, O at 2.02, O at 2.13 Å"}, {"atom": "Nb21", "spin": 0.17, "from_the_added_atom_angstrom": 6.9, "bonds": "O at 1.80, O at 1.87, O at 1.93, O at 2.14, O at 2.15, O at 2.17 Å"}, {"atom": "Nb15", "spin": 0.14, "from_the_added_atom_angstrom": 5.8, "bonds": "O at 1.85, O at 1.85, O at 1.93, O at 2.06, O at 2.08, O at 2.19 Å"}], "other_minima": [{"uncorrected_energy_over_this_in_hse06_ev": 0.14, "unpaired_electrons": 2, "carriers": "some away from the defect"}, {"uncorrected_energy_over_this_in_hse06_ev": 0.14, "unpaired_electrons": 2}, {"uncorrected_energy_over_this_in_hse06_ev": 0.34, "unpaired_electrons": 0, "carriers": "some spread over the cell"}, {"uncorrected_energy_over_this_in_hse06_ev": 0.4, "unpaired_electrons": 0, "carriers": "some spread over the cell"}], "unpaired_electrons_tried_in_either_method": [0, 2], "starts": {"HSE06": 8, "r²SCAN": 32}, "largest_force_ev_per_angstrom": 0.031, "relaxed_positions_of_atoms_that_moved_over_0.15_angstrom": {"Nb1": [5.41, 11.1, 2.85], "Nb3": [2.22, 8.02, 8.79], "Nb4": [6.54, 5.49, 0.98], "Nb5": [4.57, 7.73, 5.9], "Nb6": [0.63, 0.93, 4.22], "Nb7": [0.04, 10.17, 9.07], "Nb8": [9.81, 8.56, 3.75], "Nb9": [6.82, 6.02, 8.23], "Nb10": [3.48, 9.72, 0.27], "Nb11": [10.27, 5.08, 1.19], "Nb12": [1.53, 2.98, 1.31], "Nb14": [9.13, 8.53, 7.29], "Nb15": [6.24, 9.68, 8.87], "Nb16": [2.97, 10.61, 4.81], "Nb17": [7.15, 1.87, 8.21], "Nb18": [9.85, 4.74, 8.42], "Nb19": [7.19, 6.54, 4.5], "Nb20": [3.87, 2.34, 9.75], "Nb21": [2.63, 4.66, 4.47], "Nb22": [9.01, 1.93, 5.0], "Nb24": [5.85, 3.13, 3.34], "Nb25": [8.56, 11.38, 2.51], "Nb26": [10.72, 1.44, 9.66], "Nb27": [10.51, 5.34, 4.97], "Nb28": [3.3, 5.3, 7.7], "Nb29": [3.8, 2.09, 6.32], "Nb30": [2.95, 6.35, 1.35], "O31": [2.11, 3.61, 3.01], "O33": [6.36, 6.66, 6.35], "O34": [8.56, 1.69, 9.39], "O35": [3.18, 4.05, 9.09], "O36": [8.3, 2.18, 6.74], "O37": [4.92, 9.83, 1.54], "O38": [3.2, 1.66, 8.05], "O39": [0.79, 2.54, 10.49], "O40": [5.49, 2.36, 6.82], "O41": [6.66, 0.16, 8.05], "O42": [-0.49, 12.08, 9.14], "O43": [7.99, 4.36, 8.33], "O44": [3.4, 11.95, 6.08], "O45": [9.49, 8.93, 9.23], "O46": [6.58, 5.59, 10.17], "O48": [2.82, 3.89, 6.46], "O51": [3.05, 7.88, 10.4], "O52": [10.53, 7.46, 5.04], "O54": [5.56, 1.36, 2.78], "O55": [10.05, 3.41, 4.9], "O56": [3.12, 8.78, 5.27], "O57": [7.39, 2.84, 4.22], "O58": [-0.04, 8.97, 2.59], "O59": [0.46, 8.34, 9.71], "O60": [9.86, 10.46, 3.9], "O61": [1.74, 9.71, 8.11], "O62": [5.68, 2.55, 9.51], "O63": [1.58, 9.81, -0.27], "O64": [8.5, 4.63, 1.28], "O65": [10.53, 0.77, 5.34], "O66": [8.32, 8.75, 5.46], "O67": [2.52, 8.5, 1.6], "O68": [8.81, 9.43, 1.82], "O69": [7.38, 10.0, 10.31], "O70": [8.36, 7.41, 3.31], "O72": [7.33, 0.24, 1.2], "O73": [0.92, 6.59, 1.15], "O74": [1.05, 5.38, 4.91], "O75": [6.5, 7.86, 8.88], "O76": [4.36, 3.34, 4.5], "O77": [5.06, 10.57, 4.69], "O78": [10.59, 3.01, 8.59], "O79": [8.77, 6.78, 7.85], "O80": [8.53, 5.57, 5.28], "O81": [7.78, 9.86, 7.52], "O82": [1.71, 6.26, 8.28], "O83": [5.94, 3.68, 1.54], "O84": [7.78, 0.17, 5.23], "O85": [1.85, 1.9, 5.09], "O87": [4.49, 9.84, 9.65], "O88": [5.75, 8.03, 4.48], "O89": [6.36, 5.31, 3.4], "O91": [3.27, 11.05, 3.1], "O92": [3.52, 12.08, 10.95], "O93": [10.74, 5.31, 6.92], "O94": [3.13, 2.2, 0.54], "O95": [5.14, 5.18, 7.94], "O96": [3.81, 7.43, 7.77], "O97": [9.17, 1.25, 3.08], "O98": [3.12, 5.99, 3.16], "O99": [7.58, 7.65, 11.65], "O100": [4.88, 6.35, 1.12], "O101": [3.71, 6.04, 5.71], "O102": [9.97, 0.32, 0.44], "O104": [10.79, 9.32, 7.25], "O105": [5.45, 9.35, 6.86], "Ag106": [7.7, 3.0, 11.24]}}], "notes_on_the_results": {"warnings": ["A later check found that this learned potential's quench tends to leave Nb₂O₅ too open. We haven't tested how that affects the defects."]}}